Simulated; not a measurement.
{"film": "amorphous InGaZnO₄ of low density (4.75 g/cm³)", "defect": "an added water molecule", "method": "Plane-wave PAW DFT in our DFT code, at the one k-point (¼, ¼, ¼) and at the film's own fixed lattice. r²SCAN found the structures, with the middle of a smooth cutoff at 330 eV in the searches and then at 540 eV. HSE06, DD-PBE0 and HISS are single points at those structures, at 510 eV. DD-PBE0 has 1/ε∞ = 0.337 of exact exchange, by the film's calculated ε∞, and HISS is a double range-separated hybrid. An even number of electrons was relaxed without spin, and then tested for a lower magnetic state in r²SCAN, but not in the hybrids. \"HSE06, relaxed\" is no single point, but has each structure converged again in HSE06. At each charge DFT relaxed starting structures about the site. Where a first round of those gave a form of the wanted sort, with an even number of electrons, a learned potential proposed more. The lowest form of that sort was taken, which needn't be the lowest in the cell. Where hops were searched, it then settled, step by step, into any lower minimum that it reaches with its charge kept, either over less than 0.2 eV or, if that minimum is no hop away, by a way no higher than its lowest hop. The film wasn't annealed about it. Only the neutral molecule was searched, whole or split into two hydroxyls. For those, each H in turn was also tried on every O within 6 Å of the chosen one, so they needn't be neighbours. The first starts lay within about 3.5 Å of the chosen O, and were followed wherever they relaxed to. No dispersion correction was added, which would lower a molecule's energy in the film. Its turning and rattling are treated as harmonic vibrations, which is crude in a wide void. A formation energy counts from the free molecule at rest. A site that has no such form, as one that traps nothing, has no value. Two sites that lead to one form count once. Each quantity is over the sites that have it in all the methods shown, if there are at least four, and a method that lacks over a fifth of its sites isn't shown. Any groups are by the metals about the defect's anion, or for a level or a filling about the O that was taken out.", "film's_making": "The film is modelled by 8 cubic, periodic and stoichiometric cells of 168 atoms, with no surface and no hydrogen of their own. A learned potential cooled each from a melt, at 10 K/ps from 1,900 to 700 K, in a swollen box that it then released, which left it less dense, with wider voids. r²SCAN relaxed the cells to zero pressure, though a cube keeps a shear stress of about 1 GPa, and aged them: it put a vacancy (neutral, and +2) or a proton at each O, or a hydride beside each metal atom, relaxed, undid that and relaxed again, and kept any form that was over 0.04 eV lower with no O–O or metal–metal bond. A wider search can still find lower ones. A sputtered or ALD film isn't made so, and its structure may differ.", "known_errors": {"levels": "At 30 sites of ten such defects in three compositions, r²SCAN's search was repeated with up to twice the starts and other random shakes. Of their 55 forms, 51 kept their energy within 0.05 eV. The other four differed by 0.3 to 0.5 eV (20 to 35% of r²SCAN's mean gap), two each way, so a search can miss a lower form. In cells four times as large, relaxed again in r²SCAN at the lower cutoff and with no new search, 55 formation energies moved by 0.13 eV, and 39 levels by 0.12 (root mean squares; both about 9% of that gap). Those of charged added O, of two holes and of two trapped electrons moved by up to 0.5. At the same structures, 16 r²SCAN levels differed in VASP by 0.04 eV, and 47 formation energies by 0.08 (root mean squares; 3 and 6% of that gap)."}, "lab_check": {"levels": "No energy or level of this defect in an amorphous film was compared with a measurement, so those and their trends with composition are unchecked. In crystals, the enthalpies of making Zn(OH)₂, GaOOH and In(OH)₃ from their metals' oxides and water vapour were compared with measured ones, at 298 K and with r²SCAN's harmonic modes. HSE06's were 20% off (0.14 eV for each H₂O; a root mean square), within our bar of 0.2 eV, DD-PBE0's 19%, HISS's 18% and r²SCAN's 6%. HSE06's changes between metals were off by 97% of the measured changes (0.2 eV), which misses our bar of 50%, mostly as it binds GaOOH's water too weakly. The other hybrids' were about as far off, and r²SCAN's by 25%."}, "density_g/cm³": 4.75, "sites": "8 in 8 cells, each an O that was chosen beside its cell's widest void", "mean_gap_eV": {"r²SCAN": 1.49, "HSE06": 2.61, "DD-PBE0": 4.15, "HISS": 3.47, "HSE06, relaxed": 2.66}, "the formation energy at charge 0, as two hydroxyls, in eV": {"sites": 8, "mean": {"r²SCAN": -1.62, "HSE06": -1.46, "DD-PBE0": -1.5, "HISS": -1.56, "HSE06, relaxed": -1.47}, "standard_deviation": {"r²SCAN": 0.35, "HSE06": 0.41, "DD-PBE0": 0.44, "HISS": 0.49, "HSE06, relaxed": 0.41}, "least": {"r²SCAN": -2.38, "HSE06": -2.33, "DD-PBE0": -2.43, "HISS": -2.56, "HSE06, relaxed": -2.34}, "most": {"r²SCAN": -1.13, "HSE06": -0.89, "DD-PBE0": -0.89, "HISS": -0.9, "HSE06, relaxed": -0.9}}, "the formation energy at charge 0, as a whole molecule, in eV": {"sites": 8, "mean": {"r²SCAN": -1.17, "HSE06": -1.0, "DD-PBE0": -1.01, "HISS": -1.04, "HSE06, relaxed": -1.0}, "standard_deviation": {"r²SCAN": 0.18, "HSE06": 0.22, "DD-PBE0": 0.22, "HISS": 0.23, "HSE06, relaxed": 0.22}, "least": {"r²SCAN": -1.46, "HSE06": -1.29, "DD-PBE0": -1.31, "HISS": -1.36, "HSE06, relaxed": -1.28}, "most": {"r²SCAN": -0.93, "HSE06": -0.64, "DD-PBE0": -0.65, "HISS": -0.66, "HSE06, relaxed": -0.65}}, "the energy of the lowest two hydroxyls over the lowest whole molecule's, in eV": {"sites": 8, "mean": {"r²SCAN": -0.45, "HSE06": -0.46, "DD-PBE0": -0.49, "HISS": -0.52, "HSE06, relaxed": -0.47}, "standard_deviation": {"r²SCAN": 0.22, "HSE06": 0.28, "DD-PBE0": 0.3, "HISS": 0.33, "HSE06, relaxed": 0.28}, "least": {"r²SCAN": -0.92, "HSE06": -1.04, "DD-PBE0": -1.12, "HISS": -1.2, "HSE06, relaxed": -1.06}, "most": {"r²SCAN": -0.2, "HSE06": -0.16, "DD-PBE0": -0.14, "HISS": -0.11, "HSE06, relaxed": -0.17}}}